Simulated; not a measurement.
{"formula": "GeSe2", "space_group": "P2_1/c", "property": "point defect", "of": {"defect": "Se vacancy", "site": ["Se", "4e", 0.174, 0.0223, 0.1927]}, "method": {"name": "DD-RSH-CAM supercell at one k-point, with the atoms relaxed from where r²SCAN+rVV10 left them after a search in PBEsol, and corrected for its size, with r²SCAN+rVV10's changes of energy in a larger supercell of 192 atoms", "program": "VASP 6.6.1, with our DFT code for the band gap and the permittivities, and pydefect 0.10.1 for the correction", "known_error": "Seven anion vacancies' levels were 0.2 eV from measured ones on average; those tests had no larger supercell and no relaxation in the hybrid."}, "notes": ["Only the nearest neighbours are listed, so longer bonds may be left out. An element's sites are numbered in the order in which the structure lists them.", "The remaining notes are on the crystal's structure and ground state.", "A real form can lie above another if it is made at high pressure or temperature. DFT can also misrank two forms, as r²SCAN puts rutile above anatase, and hcp Co above bcc.", "The gap in r²SCAN+rVV10 is typically 20 to 30% too narrow, by our tests."], "caution": "Some of these results are doubtful; see the notes after them.", "structure": {"cell": {"a": 7.035, "b": 16.937, "c": 11.844, "beta": 90.84}, "sites": [["Ge", "4e", 0.1708, 0.1492, 0.2772], ["Ge", "4e", 0.1592, 0.5005, 0.2994], ["Ge", "4e", 0.342, 0.1537, 0.7216], ["Ge", "4e", 0.326, 0.6903, 0.2269], ["Se", "4e", 0.0824, 0.6605, 0.0948], ["Se", "4e", 0.1585, 0.2449, 0.1334], ["Se", "4e", 0.174, 0.0223, 0.1927], ["Se", "4e", 0.2296, 0.116, 0.9019], ["Se", "4e", 0.2774, 0.0358, 0.6195], ["Se", "4e", 0.326, 0.6775, 0.791], ["Se", "4e", 0.3278, 0.6071, 0.3863], ["Se", "4e", 0.4259, 0.1705, 0.4034]], "relaxed_in": "r²SCAN+rVV10", "starting_structure": "a calculated one from the Materials Project"}, "values": {"host_band_gap_eV": 3.25, "stable_charges": [2, 0, -1, -2], "further_charges_may_be_stable": true, "transition_levels": [{"charges": "+2/0", "above_valence_band_eV": 0.69, "below_conduction_band_eV": 2.56}, {"charges": "0/-1", "above_valence_band_eV": 2.6, "below_conduction_band_eV": 0.65}, {"charges": "-1/-2", "above_valence_band_eV": 2.61, "below_conduction_band_eV": 0.63}], "capture_of_a_carrier": {"charge_before": -1, "captures": "hole", "zero_phonon_line_eV": 2.6, "relaxation_energy_eV": 0.73, "mean_phonon_energy_meV": 17, "huang_rhys_factor": 44.2, "classical_barrier_to_nonradiative_capture_eV": 1.19, "emission_peak_if_radiative_eV": 1.87, "emission_width_at_300_K_eV": 0.47}}, "ground_state": {"method": "r²SCAN+rVV10", "program": "our DFT code", "energy_above_hull_meV_per_atom": 9, "magnetic_order": "none"}, "notes_on_the_results": {"notes": ["Charges from +2 to −2 were calculated, in a supercell of 96 atoms whose images lie 13.7 Å apart. There, at one mean-value k-point, away from Γ, VASP relaxed 40 defect structures with PBEsol, and then, with r²SCAN+rVV10, the best at each charge that the defect held. A relaxation stops, often at its first step in the second functional, once it is predicted to gain under 4 meV more in the first or 8 meV in the second, and that gain is counted. One that runs out of steps may have up to 50 meV left. The size correction (after Kumagai and Oba) uses a static permittivity of 5.4 to 9.5 by axis. Each of three sites of Se had its own search through the charges. The numbers here are for the site Se3, on which the defect costs least in r²SCAN+rVV10, to within 0.1 eV, in mid-gap. Of the eight sites that Se has, only three were calculated.", "VASP then relaxed the perfect cell and five of the defect's structures in DD-RSH-CAM, on the same lattice but without dispersion forces. The perfect cell's atoms moved by up to 0.10 Å, which gained 1.07 eV, and the defect's structures were given the same moves beforehand. The valence-band top is the perfect cell's highest level, moved by r²SCAN's step from its k-point to the true top. The gap of 3.25 eV is DD-RSH-CAM's by our DFT code on r²SCAN's structure, plus the 0.24 eV by which relaxing widened it at the cell's k-point. DD-RSH-CAM's share of exact exchange falls from 100% at short range to 17% at long range, which is the inverse of the crystal's electronic permittivity, and is half way between at 0.4 Å.", "With r²SCAN+rVV10, VASP also relaxed the states that are stable or nearly so in a larger supercell, of 192 atoms whose images lie 18.3 Å apart, and corrected them likewise. That changed their energies by −0.07 eV at +2, −0.05 eV at +1, −0.01 eV at 0, −0.05 eV at −1 and −0.08 eV at −2. DD-RSH-CAM wasn't run in that cell, and its energies at those charges are given the same changes.", "As the Fermi level rises through the gap, the defect's charge goes from +2 to 0, then −1, then −2. (+2/0) lies 0.69 eV above the valence-band top and 2.56 eV below the conduction-band bottom. It takes more than one electron at once (negative U), and there the charge +1 lies 0.68 eV higher. (0/−1) lies 2.60 eV above the valence-band top and 0.65 eV below the conduction-band bottom. (−1/−2) lies 2.61 eV above the valence-band top and 0.63 eV below the conduction-band bottom.", "Counting from the valence-band top, the study from r²SCAN+rVV10's energies, in HSE06's gap of 2.4 eV, has (+2/0) at 0.30 eV; (0/−1) at 1.82 eV; (−1/−2) at 1.98 eV. That puts (+2/0) 2.14 eV, (0/−1) 0.62 eV and (−1/−2) 0.46 eV below HSE06's conduction-band bottom.", "At a charge of +2, one Ge atom nearby moves 1.6 Å away from the site, and then has 4 Se at 2.30 to 2.54 Å, while one other Ge atom moves 0.9 Å away from the site. At a charge of 0, its 2 nearest Ge (at first 2.34 Å away) move about 0.25 Å inwards. At a charge of −1, with one unpaired electron and 83% of the atoms' spin on two Ge and four Se, its 2 nearest Ge (at first 2.34 Å away) move about 0.35 Å inwards. At a charge of −2, its 2 nearest Ge (at first 2.34 Å away) move about 0.35 Å inwards.", "The defect's own relaxation in DD-RSH-CAM gained 0.06 eV at +2, 0.12 eV at +1, 0.04 eV at 0, 0.03 eV at −1 and 0.03 eV at −2.", "At a charge of −1 the defect can capture a hole from the valence-band top, which frees 2.60 eV. The atoms then move, by 12.0 amu^½ Å in mass-weighted distance, and give 0.73 eV to phonons, so the emission peaks at 1.87 eV. Of that relaxation, 0.05 eV is the correction for the cell's size, mostly for the ions' polarisation beyond it. The motion and its forces are only those within the cell. By the forces that set off that motion, the phonons' mean energy is 17 meV, and so the Huang–Rhys factor is 44. That makes the band 0.26 eV wide at half its height in the cold, and 0.47 eV at 300 K. The two states' parabolas cross 1.2 eV up, which is the classical barrier to capture without light. Any error in DD-RSH-CAM's gap passes into these energies. Stiff modes rule the phonons' mean energy, so the Huang–Rhys factor is a lower bound. This hybrid's light wasn't checked against measurement.", "The levels on the other sites are only for information, and are from r²SCAN+rVV10's energies in the first supercell, counted from HSE06's valence-band top. On Se4 it costs 0.41 eV more in mid-gap, and has (+2/+1) at 0.17 eV; (+1/0) at 0.60 eV; (0/−1) at 1.60 eV; (−1/−2) at 1.89 eV. On Se8 it costs 0.18 eV more in mid-gap, and has (0/−1) at 1.55 eV; (−1/−2) at 2.07 eV. Another site is within 0.1 eV of the cheapest somewhere in the gap, and its donor, acceptor and deepest levels may differ from the reported site's by over 0.25 eV, so the real crystal may have both sites' levels.", "The charge −1 is stable by only 0.01 eV, which is within this method's error, so it may not be stable at all.", "The remaining notes are on the crystal's structure and ground state.", "The crystal lies 9 meV per atom above another structure of this formula, one from the Materials Project in space group I-42d, whose strongest bonds, judged by their lengths, form a three-dimensional network."]}, "run_times": {"this_property": ["Our DFT code, r²SCAN DFPT permittivity and Born charges with their ground state (48 atoms, 12 k-points, 30-point k-mesh for the density and further k-points of its own for the field's response): 14 min on 16 vCPUs (Intel Xeon).", "Our DFT code, RPA@r²SCAN dielectric matrix at one q-point with its ground state (48 atoms, 2 k-points, 5,887 empty bands, 100 eV screening cutoff): 29 min on 16 vCPUs (Intel Xeon).", "Our DFT code, DD-RSH-CAM single point (48 atoms, 4 k-points): 12 min on 32 vCPUs (Intel Xeon).", "Our DFT code, DD-RSH-CAM's screened stand-in single point with band energies (48 atoms, 4 k-points, bands at 2 k-points): 99 min on 32 vCPUs (Intel Xeon).", "Our DFT code, r²SCAN single point (48 atoms, 8 k-points): 43 s on 4 vCPUs (AMD EPYC 9R45).", "Our DFT code, r²SCAN single point (48 atoms, 36 k-points): 36 s on 16 vCPUs (AMD EPYC).", "Our DFT code, r²SCAN single point with band energies, 4 runs (48 atoms): from 37 s (8 k-points, bands at 10 k-points) to 62 s (8 k-points, bands at 27 k-points) on 16 vCPUs (Intel Xeon), summing to 3.1 min.", "Our DFT code, HSE06 single point with band energies (48 atoms, 4 k-points, bands at 2 k-points): 50 min on 32 vCPUs (AMD EPYC).", "Our DFT code, r²SCAN DFPT Γ-point phonons, permittivity and Born charges with their ground state (48 atoms, 12 k-points, 30-point k-mesh for the density and further k-points of its own for the field's response): 30 min on 16 vCPUs (Intel Xeon).", "pydefect, finite-size charge corrections, 48 runs: 2 to 4 s each on 4 vCPUs, summing to 2.0 min.", "Its runs, timed or not, include those on the perfect crystal, and the semilocal search for the defect's structures."]}}